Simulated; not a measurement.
{"formula": "Na2Ti3O7", "space_group": "P2_1/m", "property": "an insulator's quasiparticle gap, as photoemission measures it", "method": {"name": "G₀W₀, starting from the crystal as relaxed in r²SCAN", "program": "dft", "settings": {"start": "PBE"}, "as_run": ["G₀W₀ from PBE, by the DFT code, on the structure that r²SCAN relaxed in the DFT code, with the screening's full dependence on frequency and without spin–orbit coupling or phonons."], "by_quantity": ["band gap, least direct gap: G₀W₀ from PBE"], "in_general": "One step of many-body perturbation theory corrects a starting functional's band edges for screened exchange and correlation. Excitons, phonons and spin–orbit coupling, which usually lower absorption edges, are left out. Started from r²SCAN it averaged 0.1 eV above 24 simple solids' measured gaps, and started from HSE06 0.3, scattering by 0.2. Those tests extrapolated the basis, where this calculation takes the DFT code's correction for it, and their errors needn't hold where compact d or f levels form a band edge. The DFT code calculates the quasiparticle levels. Our own scripts extrapolate them in k-points, apply the DFT code's correction for the incomplete basis, interpolate the corrections onto the crystal's denser bands, and for heavy atoms may estimate spin–orbit coupling from its effect in r²SCAN.", "caveats": ["One step of GW depends on its start. From PBE it usually leaves gaps too narrow, most with shallow filled d levels, or where it more than doubles PBE's gap."]}, "notes": ["G₀W₀ from PBE, by the DFT code, on the structure that r²SCAN relaxed in the DFT code, with the screening's full dependence on frequency and without spin–orbit coupling or phonons."], "caution": "Some of these results are doubtful; see the notes after them.", "values": {"band_gap_by_G₀W₀_from_PBE_in_eV": 5.05, "least_direct_gap_by_G₀W₀_from_PBE_in_eV": 5.1, "excess_of_the_least_direct_gap_over_the_band_gap_by_G₀W₀_from_PBE_in_eV": 0.05}, "structure": {"cell": {"a": 8.551, "b": 3.784, "c": 9.137, "beta": 101.72}, "sites": [["Na", "2e", -0.0015, 0.25, 0.1585], ["Na", "2e", 0.1811, 0.25, 0.5854], ["Ti", "2e", 0.5313, 0.25, 0.2802], ["Ti", "2e", 0.6473, 0.25, 0.985], ["Ti", "2e", 0.7496, 0.25, 0.6763], ["O", "2e", 0.3034, 0.25, 0.3171], ["O", "2e", 0.415, 0.25, 0.0436], ["O", "2e", 0.5153, 0.25, 0.7535], ["O", "2e", 0.6497, 0.25, 0.4626], ["O", "2e", 0.7189, 0.25, 0.1876], ["O", "2e", 0.8255, 0.25, 0.9087], ["O", "2e", 0.9445, 0.25, 0.6532]], "relaxed_in": "r²SCAN", "starting_structure": "a measured one from the Crystallography Open Database"}, "notes_on_the_results": {"notes": ["Band gap by G₀W₀: 5.05 eV, indirect, from Γ to the zone-boundary point k = (0, 0, 0.5). The least direct gap is 5.10 eV, at Γ. Other k-points, in another valley or along a flat band, lie so near an edge in energy that whether the gap is direct is too close to tell. Taken at face value, the valence band is 0.03 eV lower at the zone-boundary point k = (0.5, 0, 0) than at Γ, and the conduction band is 0.01 eV higher at the zone-boundary point k = (0.5, 0, −0.5) than at the zone-boundary point k = (0, 0, 0.5). Here k is in the reciprocal axes of the conventional cell.", "In PBE, G₀W₀'s two edge states lie 3.17 eV apart. With bare exact exchange in place of PBE's exchange and correlation they would lie 16.2 eV apart, so screening takes back 11.1 eV. The quasiparticles' weights Z are 0.73 at the top and 0.73 at the bottom.", "Convergence: 48 k-points, with the screening and the empty bands cut off at 100 eV, give an unconverged 5.12 eV between the final edge states. Extrapolating the mesh, from 18 and 48 points, changes that by 0.00 eV. The DFT code's own correction for the incomplete basis, taken from two further runs on that finer mesh, one without it and one with it and with the program's own choice of bands and screening cutoff, changes those states' separation by −0.08 eV. The numerical error is about ±0.25 eV, mostly from the basis. That error's share from the basis isn't measured for this crystal, but is taken as 40% of the correction, and at least 0.25 eV.", "The compact d levels of Ti converge very slowly with the basis in GW, so where they form a band edge, the gap rests on the DFT code's correction for that basis, and may be off by a few tenths of an eV. But its accuracy isn't established for Ti, where the error may be larger."], "on_the_method": {"caveats": ["The compact d levels of Ti converge very slowly with the basis in GW, so where they form a band edge, the gap rests on the DFT code's correction for that basis, and may be off by a few tenths of an eV. But its accuracy isn't established for Ti, where the error may be larger.", "The numerical error is about ±0.25 eV, mostly from the basis. That error's share from the basis isn't measured for this crystal, but is taken as 40% of the correction, and at least 0.25 eV."], "uncertainty_of_the_calculation": {"band gap": "0.25 eV"}}}, "run_times": {"this_calculation": ["G₀W₀@PBE quasiparticle energies with their ground state, 2 runs (24 atoms, 753 bands, 100 eV screening cutoff): 5.2 min (12 k-points) and 5.4 min (18 k-points) on 16 vCPUs.", "G₀W₀@PBE quasiparticle energies with their ground state (24 atoms, 48 k-points, 753 bands, 100 eV screening cutoff): 82 min on 60 vCPUs (Intel Xeon).", "r²SCAN single point with band energies, 2 runs (24 atoms, 36 k-points): 9 s (bands at 9 k-points) and 19 s (bands at 14 k-points) on 4 vCPUs.", "G₀W₀@PBE quasiparticle energies without the basis correction, with their ground state (24 atoms, 48 k-points, 753 bands, 100 eV screening cutoff): 4.7 min on 16 vCPUs (Intel Xeon).", "G₀W₀@PBE quasiparticle energies with the basis correction, with their ground state (24 atoms, 48 k-points, 533 bands, 100 eV screening cutoff): 5.9 min on 16 vCPUs (Intel Xeon).", "Together these used 87 vCPU-hours."]}}